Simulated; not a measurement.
{"formula": "CsRbHg2Cl6", "space_group": "C2/c", "property": "relaxed structure and formation energy", "method": {"name": "r²SCAN+rVV10", "program": "dft"}, "notes": ["A learned potential took the relaxation's first steps, and DFT finished it. No distortion of lower symmetry was looked for, except any that an order of spins or orbitals brings, so the crystal may be unstable against one.", "The values with spin–orbit coupling rest on a further run, with no atom moved. All the others leave it out.", "The hull is built from a list of measured and predicted phases of these elements, in the same method. Most of those were relaxed by a learned potential and then loosely by DFT, which in a few left the potential's cell as it was.", "A label such as Cl1 counts that element's sites, in the structure's order.", "The formation energy is relative to bcc Cs, bcc Rb, solid Hg and Cl₂ molecules.", "Our list of phases has no other structure of this formula, so none was compared.", "The gap of a halide in r²SCAN+rVV10 is typically 25 to 35% too narrow, by our tests."], "values": {"formation_energy_eV_per_atom": -1.407, "energy_above_hull_meV_per_atom": 81, "cohesive_energy_eV_per_atom": 2.5, "band_gap_eV": 3.34, "gap_is_direct": false, "least_direct_gap_eV": 3.45, "density_g_per_cm3": 3.64, "volume_Å3_per_atom": 37.96, "magnetic_order": "none", "formation_energy_with_spin_orbit_eV_per_atom": -1.404, "band_gap_with_spin_orbit_eV": 3.3, "least_direct_gap_with_spin_orbit_eV": 3.41, "dimensions_of_bonding": 3, "is_polar": false, "nearest_neighbours_Å": {"Hg–Cl": 2.47, "Rb–Cl": 3.35, "Cs–Cl": 3.4}, "neighbours": {"Cs": "6 Cl (2 at 3.40 and 4 at 3.48 Å) [distorted CsCl₆ trigonal prism]", "Rb": "8 Cl at 3.35 to 3.50 Å", "Hg": "5 Cl (3 at 2.47 to 2.52 and 2 at 2.84 to 2.91 Å)", "Cl1": "2 Hg at 2.52 and 2.84 Å (93° apart) and 2 Rb at 3.35 and 3.50 Å", "Cl2": "1 Hg at 2.47 Å, 2 Cs at 3.40 and 3.48 Å and 1 Rb at 3.41 Å", "Cl3": "2 Hg at 2.47 and 2.91 Å (94° apart), 1 Rb at 3.38 Å and 1 Cs at 3.48 Å"}, "shortest_distances_of_other_pairs_Å": {"Hg–Hg": 3.89, "Rb–Hg": 3.94}, "lowest_mixture_of_other_formulas": [{"formula": "CsHgCl3", "space_group": "P3_2", "share_of_atoms": 0.5, "formation_energy_eV_per_atom": -1.502, "structure_is_from": "the Materials Project"}, {"formula": "RbHgCl3", "space_group": "Pnma", "share_of_atoms": 0.5, "formation_energy_eV_per_atom": -1.474, "structure_is_by_analogy": true}], "energy_above_that_mixture_meV_per_atom": 81}, "structure": {"cell": {"a": 10.808, "b": 14.625, "c": 9.988, "beta": 105.87}, "sites": [["Cs", "4e", 0, 0.0605, 0.25], ["Rb", "4e", 0, 0.5883, 0.25], ["Hg", "8f", 0.1694, 0.3537, 0.3822], ["Cl", "8f", 0.0529, 0.3834, 0.0941], ["Cl", "8f", 0.2113, 0.0002, 0.5686], ["Cl", "8f", 0.238, 0.2917, 0.6703]], "relaxed_in": "r²SCAN+rVV10", "before_relaxation": {"source": "a calculated one from the Alexandria database", "space_group": "C2/c", "cell": {"a": 10.992, "b": 15.661, "c": 10.147, "beta": 105.61}, "sites": [["Cs", "4e", 0, 0.0578, 0.25], ["Rb", "4e", 0, 0.5805, 0.25], ["Hg", "8f", 0.1729, 0.3481, 0.3723], ["Cl", "8f", 0.0448, 0.3784, 0.0903], ["Cl", "8f", 0.2108, 0.0136, 0.5773], ["Cl", "8f", 0.2475, 0.2936, 0.6729]]}}, "notes_on_the_results": {"notes": ["Through its 5 Cl, Hg shares edges with 2 Hg. That count leaves out Cs and Rb.", "No moments survive from a start with parallel spins.", "The band gap is indirect, from the zone-boundary point k = (0, 1, 0) to Γ. The least direct gap lies at Γ. Here k is in the reciprocal axes of the conventional cell."], "on_the_method": {"known_error": "On compounds with a large volume per atom in our tests, it missed measured formation enthalpies by 0.06 eV per atom and volumes by 1.7% on average. Its competing phases and elements may have used any of our builds. Put on one zero, their energies agreed within 0.13 meV per atom in nine of ten, but about one magnetic run in fifty ended in another state."}}, "run_times": {"relaxation_and_ground_state": ["The learned potential PET-MAD, first guess at the structure, which DFT may not use (20 atoms): 14 s on 4 vCPUs (AMD EPYC).", "r²SCAN+rVV10 single point (20 atoms, 16 k-points, spin-polarised): 16 s on 16 vCPUs (Intel Xeon).", "r²SCAN+rVV10 single point (20 atoms, 8 k-points): 18 s on 4 vCPUs (Intel Xeon).", "r²SCAN+rVV10 relaxation, 2 runs (20 atoms): 21 s (63 k-points, 2 steps) and 26 s (16 k-points, 8 steps) on 16 vCPUs (Intel Xeon).", "r²SCAN+rVV10 single point with band energies, 2 runs (20 atoms, 16 k-points): 16 s (bands at 21 k-points) and 34 s (bands at 57 k-points) on 16 vCPUs (Intel Xeon).", "r²SCAN+rVV10+SOC single point with band energies (20 atoms, 8 k-points, bands at 11 k-points): 14 s on 16 vCPUs (AMD EPYC).", "Together these used 36 vCPU-minutes."]}}